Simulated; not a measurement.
{"formula": "Ta2NbS6", "space_group": "C2/m", "property": "plasma frequency and Fermi velocity", "method": {"name": "r²SCAN+rVV10", "program": "The DFT code and BoltzTraP2 26.3.1", "known_error": "In our tests on 28 metals, its plasma frequencies missed the measured ones by 13% in the median and were mostly too high, most of all in the magnets Fe and FeSn, at 1.7 and 2.6 times the measured."}, "notes": ["BoltzTraP2 interpolated the bands from 6464 irreducible k-points. The sums over the Fermi surface are at 300 K, without spin–orbit coupling. The plasma frequency is Drude's, unscreened. All electrons are taken to have one mean free path λ, which isn't calculated. Correlations that make electrons heavier are left out."], "structure": {"cell": {"a": 15.726, "b": 3.374, "c": 7.167, "beta": 108.56}, "sites": [["Ta", "4i", 0.344, 0, 0.6858], ["Nb", "2a", 0, 0, 0], ["S", "4i", 0.1675, 0, 0.0775], ["S", "4i", 0.1719, 0, 0.5752], ["S", "4i", 0.5023, 0, 0.7453]], "relaxed_in": "r²SCAN+rVV10", "starting_structure": "a calculated one from the Alexandria database"}, "values": {"plasma_frequency_eV": 2.89, "rms_fermi_velocity_1e5_m_per_s": 4.06, "resistivity_times_mean_free_path_1e-16_ohm_m2": 25.4, "lowest_plasma_frequency_eV": 1.07, "highest_plasma_frequency_eV": 4.31, "resistivity_times_mean_free_path_along_best_axis_1e-16_ohm_m2": 11.9, "resistivity_times_mean_free_path_along_worst_axis_1e-16_ohm_m2": 162}, "ground_state": {"method": "r²SCAN+rVV10", "program": "dft", "energy_above_hull_meV_per_atom": 20, "magnetic_order": "none"}, "notes_on_the_results": {"notes": ["The plasma frequency is 4.31 eV along b, 2.30 at 26° from [101] and 1.07 at 17° from [10−1], with a root mean square of 2.89. On their own k-mesh, these sums have 0.39 states per eV and atom at the Fermi level.", "The resistivity times λ is 11.9 × 10⁻¹⁶ Ω m² along b, 35.7 at 25° from [101] and 162 at 18° from [10−1], with a harmonic mean of 25.4."]}, "run_times": {"this_property": ["r²SCAN+rVV10 single point with band energies, 13 runs (9 atoms, 288 k-points): from 9 s (bands at 128 k-points) to 27 s (bands at 1,616 k-points) on 16 vCPUs (AMD EPYC), summing to 3.5 min.", "BoltzTraP2, band interpolation and Boltzmann transport, 4 runs (9 atoms, 5 bands): from 2 s (128 irreducible k-points) to 26 s (2,360 irreducible k-points) on 4 vCPUs (AMD EPYC), summing to 36 s.", "BoltzTraP2, band interpolation and Boltzmann transport (9 atoms, 5 bands, 6,464 irreducible k-points): 2.7 min on 32 vCPUs (AMD EPYC).", "Together these used 2.4 vCPU-hours."]}}